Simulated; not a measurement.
{"material": "perovskite CaHfO₃, as a (111) film at 0% biaxial strain", "wanted": "its permittivity, soft modes and gap, as a capacitor's dielectric", "series": ["perovskite CaMO₃, as a (111) film at 0% biaxial strain: M changes", "perovskite CaHfO₃, as a (hkl) film at 0% biaxial strain: the film's plane changes", "perovskite AHfO₃, as a (111) film at 0% biaxial strain: A changes", "perovskite CaHfO₃, as a (111) film under biaxial strain: the strain changes"], "method": "Plane-wave PAW DFT in VASP 6.6.1 (a patched build, r10), at 0 K and without spin, in a neutral periodic cell, Ca₄Hf₄O₁₂. It has a cutoff of 600 eV, mostly the GW potentials, a correction for Pulay stress, and 16 k-points, moved a quarter of a step off Γ. The learned potential PET-MAD searched for distortions from 33 shaken starts, and PBEsol relaxed its lowest 2 minima and went on from the lowest. Each functional relaxed the atoms and the lattice itself, and went on downhill wherever a vibration at Γ was unstable, alone or with a strain, whose stiffness was taken from the learned potential. So only distortions with this cell's period were tried. The film is a bulk cell with no surfaces, which can stretch and shear out of its plane. Its strain is counted from the stress-free cell's lattice in the same functional, made cubic at its own volume, and is positive in tension. Force constants are by central differences: along all 57 directions in PBEsol, and along the soft and polar ones (10 in r²SCAN+rVV10 and 10 in the LDA) in the others, with PBEsol's between the rest. Optical permittivities and Born charges are by perturbation theory, which VASP doesn't have for meta-GGAs. So each permittivity that is labelled r²SCAN+rVV10 has that functional's structure and forces, but PBEsol's optical part and Born charges on that structure. For fields of 1 MV/cm, the atoms are relaxed at fixed strain under the field's forces on their zero-field Born charges, with the symmetry that the field leaves. Gaps are on a finer mesh through Γ. A hybrid's is for the r²SCAN+rVV10 structure, as PBEsol's gap there plus the hybrid's change from it on a coarse mesh. The dielectric-dependent hybrid is PBE0 with its share of exact exchange set to 1 over PBEsol's mean optical permittivity there.", "definitions": "Permittivities are relative and at fixed strain, for one domain with classical ions at 0 K, and have no part from moving walls, hopping defects or carriers. a, b and c are the conventional axes of the ideal perovskite structure, as this cell deforms them. Where it shears them, values along a, b and c are along the three perpendicular directions that lie nearest to them. A mean is a third of the trace. A numerical range is for every force constant being 0.1 eV/Å² stiffer or softer, and a permittivity is given as over a value where a direction that carries a dipole is too flat to resolve. The permittivity between two fields is the change in electric displacement over the change in field, each applied to the relaxed cell. An axis's soft mode is the lowest transverse vibration that gives at least a tenth of the ions' permittivity along it, or else the one that gives most. Where several give about a tenth, a slight change in the forces can change which that is. Even with no strain, a film's plane can split equal vibrations, and so their share. Vibrations within 5 per cm of each other count as one. A negative frequency is an imaginary one. A polar distortion is one that allows a polarisation which the ions on their ideal sites wouldn't, and may be only a dopant's off-centring. Shifts are from the nearest ideal sites, less the anions' mean shift. Their polarisation has no part from the electrons, and includes that of the atoms that move around a dopant or vacancy, which isn't ferroelectricity. Space groups hold within 0.012 Å, and coordinations are Hoppe's effective ones. A cell's framework is the bonds of the cations on Hf's sites, up to 1.3 times each one's mean length. The cell counts as its phase while it keeps most of the ideal framework's bonds, gains few others, and keeps roughly its shape, so it may be tilted, distorted, or rebuilt around a dopant.", "known_errors": ["Against measurements, where the first method is judged by marks that were set beforehand. In these checks alone, a cell with any polar distortion counts as having a 1/ε of 0, since none of the measured crystals is ferroelectric.", "1/ε of zirconates, hafnates, scandates and like perovskites at room temperature, in r²SCAN+rVV10, PBEsol and the LDA: 22 values are off by a mean 10%, 13% and 11%, or with signs −2.5%, −8% and −2.3% (mark 20%). That passes.", "1/ε between undoped oxides or their axes, in r²SCAN+rVV10, PBEsol and the LDA: 20 changes are off by 23%, 24% and 26% of their mean size (mark 50%); the sign is right in 20, 20 and 20 of 20 (mark 80%). That passes. Scored again afterwards, with each polar cell's own permittivity: 20 changes are off by 24%, 26% and 26% of their mean size; the sign is right in 20, 19 and 20 of 20.", "Anatase's soft mode under strain, with no measurement on strained rutile, in r²SCAN+rVV10, PBEsol and the LDA: 3 changes are off by 113%, 121% and 62% of their mean size (mark 50%); the sign is right in 3, 3 and 3 of 3 (mark 100%). That misses.", "The permittivity in a field has no check against measurements for such oxides.", "Undoped oxides' soft modes at room temperature, in r²SCAN+rVV10, PBEsol and the LDA: 11 values are off by a mean 17%, 27% and 15%, or with signs −14%, −27% and −9% (mark 15%). That misses.", "Lattice constants from rutile to RuO₂, IrO₂ and SnO₂, in r²SCAN+rVV10, PBEsol and the LDA: 6 changes are off by 10%, 17% and 16% of their mean size (mark 20%); the sign is right in 6, 6 and 6 of 6 (mark 100%). That passes.", "Undoped oxides' lattice constants at room temperature, in r²SCAN+rVV10, PBEsol and the LDA: 12 values are off by a mean 0.2%, 0.3% and 1.2%, or with signs −0.2%, −0.3% and −1.2% (mark 0.5%). That passes.", "Undoped oxides' optical permittivity, which for the first method is PBEsol's on its structure, in r²SCAN+rVV10, PBEsol and the LDA: 7 values are off by a mean 15%, 16% and 15%, or with signs 15%, 16% and 15% (mark 10%). That misses.", "Undoped oxides' gaps, mostly optical ones, in HSE06, the dielectric-dependent hybrid, r²SCAN+rVV10, PBEsol and the LDA: 18 values are off by a mean 8%, 6%, 29%, 42% and 40%, or with signs −2.6%, 3.0%, −29%, −42% and −40% (mark 10%); 11 changes are off by 38%, 20%, 38%, 48% and 43% of their mean size (mark 50%); the sign is right in 10, 11, 10, 9 and 10 of 11 (mark 80%). That passes.", "A ferroelectric cell's permittivity is that of one frozen domain. So a dopant or strain that makes it more polar can lower it here, and yet raise it at room temperature, by bringing the Curie point nearer. No such permittivity has a check against measurements.", "A finer k-mesh moved a soft mode's force constant by up to 0.1 eV/Å² in rutile, anatase and SrTiO₃, which is about 3% of a permittivity of 100, and 30% of one of 1,000. Equivalent axes can differ by as much. Four cases were repeated whole on finer meshes, which moved their gaps by under 1%.", "In the first 63 repeats in Quantum ESPRESSO, with other potentials, PBEsol's 1/ε differed by a median 3%. Soft crystals differed more: KTaO₃'s permittivity was about 330 here and 2,500 there, and BaO's 109 and 75.", "The learned potential slightly favours polar forms. Of the first 135 cells that were searched again from another seed, two ended lower, by 1 and 4 meV per formula unit. "], "static_permittivity_normal_to_the_film": {"r²SCAN+rVV10": 28.6, "PBEsol": 32.4, "LDA": 30.4}, "static_permittivity_along_a_b_c": {"r²SCAN+rVV10": [25.0, 25.0, 36.2], "PBEsol": [27.5, 27.5, 43.1], "LDA": [25.5, 25.5, 41.0]}, "mean_static_permittivity": {"r²SCAN+rVV10": 28.7, "PBEsol": 32.7, "LDA": 30.6}, "principal_static_permittivities": {"r²SCAN+rVV10": [24.3, 25.7, 36.2], "PBEsol": [26.5, 28.5, 43.1], "LDA": [24.6, 26.4, 41.0]}, "optical_permittivity_along_a_b_c": {"PBEsol on the r²SCAN+rVV10 structure": [4.46, 4.46, 4.38], "PBEsol": [4.46, 4.46, 4.38], "LDA": [4.5, 4.5, 4.41]}, "normal to the film": {"static_permittivity's_numerical_range": {"r²SCAN+rVV10": [27.6, 29.7], "PBEsol": [31.0, 34.3], "LDA": [29.1, 32.0]}, "permittivity_between_fields_of_±1_MV_per_cm": {"r²SCAN+rVV10": 28.4, "PBEsol": 32.3, "LDA": 30.3}, "polarisation_gained_in_each_field_uC_per_cm2": {"r²SCAN+rVV10": [2.43, 2.43], "PBEsol": [2.77, 2.77], "LDA": [2.6, 2.6]}, "energy_stored_in_each_field_J_per_cm3": {"r²SCAN+rVV10": [1.2, 1.2], "PBEsol": [1.38, 1.38], "LDA": [1.3, 1.3]}}, "soft_mode_along_a_b_c_per_cm": {"r²SCAN+rVV10": [187, 187, 87], "PBEsol": [177, 177, 80], "LDA": [181, 181, 82]}, "its_share_of_the_ions'_permittivity": {"r²SCAN+rVV10": [0.26, 0.26, 0.29], "PBEsol": [0.27, 0.27, 0.38], "LDA": [0.26, 0.26, 0.38]}, "the_cell's_lowest_and_highest_optical_vibration_per_cm": {"PBEsol": [80, 787]}, "gap_eV": {"r²SCAN+rVV10": 4.97, "PBEsol": 4.36, "LDA": 4.33, "HSE06": 6.08, "dielectric-dependent hybrid": 6.6}, "dielectric-dependent_hybrid's_share_of_exact_exchange": 0.225, "space_group": {"r²SCAN+rVV10": "P2_1/c", "PBEsol": "P2_1/c", "LDA": "P2_1/c"}, "a_b_c_A": {"r²SCAN+rVV10": [3.999, 3.999, 3.958], "PBEsol": [3.998, 3.998, 3.956], "LDA": [3.963, 3.963, 3.916]}, "angles_deg": {"r²SCAN+rVV10": [89.9, 89.9, 89.3], "PBEsol": [89.9, 89.9, 89.3], "LDA": [89.9, 89.9, 89.3]}, "volume_per_formula_unit_A3": {"r²SCAN+rVV10": 63.3, "PBEsol": 63.21, "LDA": 61.49}, "mean_polar_shift_of_Hf_along_a_b_c_A": {"r²SCAN+rVV10": [0.0, 0.0, 0.0], "PBEsol": [0.0, 0.0, 0.0], "LDA": [0.0, 0.0, 0.0]}, "mean_angle_at_the_anions_that_join_octahedra_deg": {"r²SCAN+rVV10": 146.5, "PBEsol": 146.1, "LDA": 145.3}, "as_a_film": {"normal_along_a_b_c": [0.57, 0.57, 0.58], "mean_stress_in_the_plane_GPa": {"r²SCAN+rVV10": 1.6, "PBEsol": 1.6, "LDA": 1.8}, "energy_over_the_stress-free_cell_meV_per_formula_unit": {"r²SCAN+rVV10": 11.0, "PBEsol": 11.0, "LDA": 12.5}}, "what_explains_them_in_r²SCAN+rVV10": {"by_element": {"Ca": {"mean_bond_A": 2.453, "shortest_bond_A": 2.335, "coordination": 6.4, "largest_shift_A": 0.28, "mean_PBEsol_born_charge_along_a_b_c_e": [2.46, 2.46, 2.37]}, "Hf": {"mean_bond_A": 2.081, "shortest_bond_A": 2.076, "coordination": 6.0, "largest_shift_A": 0.0, "mean_PBEsol_born_charge_along_a_b_c_e": [5.62, 5.62, 5.56]}, "O": {"largest_shift_A": 0.63, "mean_PBEsol_born_charge_along_a_b_c_e": [-2.69, -2.69, -2.64]}}, "framework's_bonds": {"ideal": 24, "lost": 0, "new": 0}, "valence_edge": {"over_the_mean_potential_at_the_oxygen_cores_eV": 121.51, "elements'_shares": {"O": 0.94, "Hf": 0.05}}, "conduction_edge": {"over_the_mean_potential_at_the_oxygen_cores_eV": 126.48, "elements'_shares": {"Hf": 0.84, "Ca": 0.09, "O": 0.07}}}, "changes": {"from": "perovskite CaHfO₃, stress-free", "1000 over the mean static permittivity": {"r²SCAN+rVV10": -2.0, "PBEsol": -2.0, "LDA": -2.1, "methods_agree_on_the_sign": "yes"}, "the gap, in eV": {"r²SCAN+rVV10": -0.08, "PBEsol": -0.09, "LDA": -0.09, "HSE06": -0.09, "dielectric-dependent hybrid": -0.09, "methods_agree_on_the_sign": "yes"}}, "r²SCAN+rVV10_structure": {"cell_A": [[4.022, 4.022, -0.038], [3.976, -3.976, 0.0], [-0.046, -0.046, -7.915]], "fractional_positions": {"Ca": "0.9528 0.0112 0.4999; 0.0472 0.9888 0.0001; 0.4528 0.4888 0.4999; 0.5472 0.5112 0.0001", "Hf": "0.0000 0.5000 0.7500; 0.0000 0.5000 0.2500; 0.5000 0.0000 0.7500; 0.5000 0.0000 0.2500", "O": "0.0383 0.6050 0.5000; 0.9617 0.3950 0.0000; 0.2015 0.2005 0.6950; 0.5383 0.8950 0.5000; 0.2016 0.2005 0.3050; 0.4617 0.1050 0.0000; 0.2985 0.7005 0.8050; 0.2984 0.7005 0.1950; 0.7015 0.2995 0.6950; 0.7985 0.7995 0.8050; 0.7016 0.2995 0.3050; 0.7984 0.7995 0.1950"}}, "run_times": ["a search with the learned potential PET-MAD, 2 runs (20 atoms): 56 to 60 s each on 16 vCPUs (Intel Xeon).", "PBEsol relaxation in VASP, 5 runs (20 atoms): 103 to 194 s each on 16 vCPUs (AMD EPYC).", "PBEsol forces on displaced atoms in VASP, 5 runs (20 atoms): 414 to 799 s each on 16 vCPUs (AMD EPYC, Intel Xeon).", "r²SCAN+rVV10 relaxation in VASP, 2 runs (20 atoms): 539 to 703 s each on 16 vCPUs (AMD EPYC, Intel Xeon).", "PBEsol permittivity and Born charges by perturbation theory in VASP, 3 runs (20 atoms): 519 to 595 s each on 16 vCPUs (AMD EPYC).", "r²SCAN+rVV10 forces on displaced atoms in VASP, 5 runs (20 atoms): 489 to 726 s each on 16 vCPUs (AMD EPYC, Intel Xeon).", "r²SCAN+rVV10 relaxation under constant forces in VASP (20 atoms): 757 s on 16 vCPUs (AMD EPYC).", "r²SCAN+rVV10 levels on a fine mesh in VASP (20 atoms): 392 s on 16 vCPUs (AMD EPYC).", "PBEsol relaxation under constant forces in VASP (20 atoms): 202 s on 16 vCPUs (AMD EPYC).", "PBEsol levels on a fine mesh in VASP, 3 runs (20 atoms): 176 to 205 s each on 16 vCPUs (AMD EPYC).", "LDA relaxation in VASP, 2 runs (20 atoms): 182 to 231 s each on 16 vCPUs (AMD EPYC).", "LDA forces on displaced atoms in VASP, 3 runs (20 atoms): 153 to 501 s each on 16 vCPUs (AMD EPYC).", "LDA permittivity and Born charges by perturbation theory in VASP (20 atoms): 428 s on 16 vCPUs (Intel Xeon).", "LDA relaxation under constant forces in VASP (20 atoms): 157 s on 16 vCPUs (AMD EPYC).", "LDA levels on a fine mesh in VASP (20 atoms): 249 s on 16 vCPUs (AMD EPYC).", "HSE06 single point in VASP, 2 runs (20 atoms): 391 to 515 s each on 32 vCPUs (AMD EPYC).", "dielectric-dependent hybrid single point in VASP (20 atoms): 434 s on 32 vCPUs (Intel Xeon)."]}